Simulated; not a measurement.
{"property": "capture of carriers at a defect's level", "host": "wurtzite GaN", "formula": "GaN", "space_group": "P6_3mc", "defect": "an interstitial F next to an interstitial F", "symbol": "F_i–F_i", "level": "(+2/+1)", "series": ["Capture at the levels of F_i–F_i in wurtzite GaN", "Capture at the (+2/+1) level of F_i in wurtzite GaN, alone and with a neighbouring defect"], "method": "Every value is calculated by DFT, and not measured, in our plane-wave PAW DFT code. Each is under its method's name: the screened hybrid HSE06; DD-r²SCAN, which is r²SCAN with a share of 1/ε∞ = 0.184 of unscreened exact exchange; the middle-range hybrid HISS; or plain r²SCAN, whose gap is too narrow. The cell has 156 sites, on r²SCAN's lattice, with one mean-value k-point and smooth cutoffs centred on 510 eV (HSE06 and HISS) and 570 eV (DD-r²SCAN and r²SCAN). Each charge's start came from a search of many sites, shapes and spins in r²SCAN and HSE06, on an earlier build. HSE06 relaxed those starts. To find two states that a downhill path joins, one charge's structure is then given the other charge and relaxed. Each method relaxed both states at those spins, and followed each along the line through the minima, with closed shells kept unpolarised. Lower electronic states were searched for at both minima's structures, and not at the other points. The points take a looser SCF tolerance than the default, which moved a test's energy by under 0.2 meV. Where the carrier leaves its orbital on the defect, the difference of the two curves is extended as a straight line. Levels have Kumagai and Oba's correction (Phys. Rev. B 89, 195205), and count from that method's own band edges. The ions beyond the cell are added, as a second vibration that a point charge displaces, to the relaxation energies, Huang–Rhys factors, light, barriers and cross-sections. Cross-sections follow Alkauskas, Yan and Van de Walle (Phys. Rev. B 90, 075202), on each method's anharmonic curves. All take HSE06's electron–phonon coupling with the bands within 26 meV of the edge, uncorrected for the cell's charge, and a point charge's Sommerfeld factor at HSE06's harmonic mean mass. That analysis is by our own code. There is no spin–orbit coupling, dispersion term, vibrational entropy or narrowing of the gap by vibrations.", "lab_check": {"result": "This kind missed most of the marks that were set before it was compared with measurements. Only its levels passed. The figures are HSE06's, mostly for Si, Ge and GaN, and no gate oxide or silicon nitride was checked.", "levels": "Passed in HSE06 and DD-r²SCAN, and missed in the other two. 55 of 57 were found, and missed by 0.13 eV on average (10% of the gap), and by up to 0.67. DD-r²SCAN's missed by 0.13, HISS's by 0.18 and r²SCAN's by 0.28. Differences within a host missed by 0.14 eV, which is 90% of their mean size, though those over 0.2 eV had the right sign in 93% of pairs. The only three in oxides (Ga₂O₃ and ZnO) were all about 0.4 eV too shallow (34 to 71% of their depth). HSE06's gaps of GaN and AlN are 8% too narrow, and the other hybrids' 5 to 16% too wide. Oxides' gaps may be further off.", "relaxation_energies": "Missed. 20 were too large by 0.17 eV on average (53% of the measured mean), as an offset and not a factor, and the other hybrids' were larger still. In GaN about 0.07 eV of that comes from how the measured ones are defined. Changes within a host were good to 28%, and those over 0.1 eV had the right sign in 96% of pairs. Ten phonon energies were 37% too low, largely as they leave out the ions beyond the cell.", "light": "Missed. All 16 energies were too low, by 0.45 eV on average (17%; DD-r²SCAN's missed by 12% and HISS's by 11%) and by up to 1.3 in ZnO, though changes over 0.2 eV within a host all had the right sign. Ten widths in GaN were within 11% on average, but their order was unreliable.", "cross_sections": "Missed badly. 30 of 44 got a value. The 16 that release under three times their relaxation energy were off by a median factor of 10, and by up to 10⁵. The other 14 were off by a median factor of about 6,000, and by up to 10¹⁰ or more, nearly all too low, as were all 7 at attractive centres.", "barriers": "Missed. The cross-sections' own had a value for only 11, which missed by 0.02 eV on average, or as much as their size. Of the 16 classical barriers on the curves, 8 were under 0.1 eV, and the rest were 0.12 to 2.3 eV. So a high barrier or a small cross-section here doesn't show that the real capture is slow."}, "known_error": "A random sample, of 69 levels of 25 defects, was repeated in HSE06 in a cell about twice as large, at one k-point. In gaps over 2 eV the levels moved by 0.3% of the gap on average, the relaxation energies by 1.5% of their mean and the barriers by 5% of theirs. In narrower gaps those were 1.3%, 7% and 27%, the last mostly in a few cases. Cross-sections typically moved under twofold, but at worst by over 10⁵ (in Ge). By the later, fuller set of those repeats, about one in nine distances between the minima, and one in seven Huang–Rhys factors, moved by 10% or more. Searching 26 crossings in all coordinates changed their barriers by about 20% of their mean, and lowered 5 by over 0.1 eV. In a small cell, VASP's HSE06 repeated 172 sums of the two relaxation energies to 0.3% of their mean in the wider gaps, and to 0.5% in the narrower. In one more it ended in another electronic state, and was 55% higher. A barrier that rests on an extended curve is rough. Searching 61 defects again, with three times the random moves, found a lower state at 7 of their 183 stable charges (4%).", "definitions": "Q is the mass-weighted distance along the straight line from the higher charge's minimum (x = 0) to the lower's (x = 1). A charge's relaxation energy is its energy at the other's structure above its own minimum. Its phonon energy is from the cell's curvature along Q about that minimum, and its Huang–Rhys factor counts the phonons in its relaxation. A barrier on the curves is the least classical energy at which the two states meet, with the carrier at its band's edge. Tunnelling or a crossing off the line can make a real activation energy far lower, and a repulsive centre's field adds to it. Marcus's is (released − λ)²/4λ, for the mean relaxation energy λ, where the two are within twofold. A capture is inverted if it releases more than the final charge's relaxation energy. Light's energies are vertical ones, between the level and that band's edge. They're given where they lie in the gap and both charges keep the carrier on the defect, and don't show that it glows. A width is at half height, for a Gaussian. It takes one vibration along the line for all those in the cell, and so is narrower than they would give wherever soft and stiff ones both take part. A cross-section is for direct capture by many phonons alone, into one final structure, and is the coefficient over √(3kT/m), with the density-of-states mass. It leaves out capture through excited or hydrogen-like states, other vibrations, Auger capture and light, so a real one can be far larger. The carrier is taken to be in its band, though many oxides trap holes by themselves. A host's atom between the sites, with an empty site beside it, has sometimes just swung aside by about 1 Å, with its bonds whole. A small v is a vacancy.", "notes_with_values_in_HSE06_unless_they_name_another_method": ["Some of these results are doubtful; see the notes after them."], "band_gap_eV": {"HSE06": 3.21, "DD-r²SCAN": 3.69, "HISS": 4.06, "r²SCAN": 2.36}, "level_above_valence_band_eV": {"HSE06": 1.19, "DD-r²SCAN": 1.44, "HISS": 1.55, "r²SCAN": 0.67}, "distance_between_the_minima_u½Å": {"HSE06": 2.83, "DD-r²SCAN": 2.83, "HISS": 2.79, "r²SCAN": 2.83}, "longest_move_of_an_atom_Å": {"HSE06": 0.36, "DD-r²SCAN": 0.36, "HISS": 0.35, "r²SCAN": 0.37}, "part_of_each_relaxation_energy_from_ions_beyond_the_cell_eV": 0.14, "states": [{"charge": 2, "net_spin_μB": 2, "structure_in_HSE06": "One F lies between the sites, with 2 Ga at 1.86 to 1.91 Å and 1 F at 2.15 Å. One F lies between the sites, with 2 Ga at 1.85 to 1.91 Å and 1 F at 2.15 Å. One N lies 0.77 Å from a 4-fold site of N, with 1 N at 1.27 Å and 2 Ga at 1.94 to 2.00 Å. A 4-fold site of N is empty, 1.08 Å from the F, 1.16 Å from the F and 2.43 Å from the N. Of the host's other atoms, these have drawn apart: Ga–N from 1.95 to 2.65 Å and N–Ga from 1.95 to 2.56 Å.", "relaxation_energy_eV": {"HSE06": 1.17, "DD-r²SCAN": 1.21, "HISS": 1.29, "r²SCAN": 1.03}, "phonon_energy_meV": {"HSE06": 31, "DD-r²SCAN": 31, "HISS": 33, "r²SCAN": 30}, "Huang_Rhys_factor": {"HSE06": 35.0, "DD-r²SCAN": 36.0, "HISS": 37.0, "r²SCAN": 31.0}}, {"charge": 1, "net_spin_μB": 1, "structure_in_HSE06": "One F lies between the sites, with 2 Ga at 1.89 to 1.97 Å and 1 F at 2.16 Å. One F lies between the sites, with 2 Ga at 1.84 to 1.91 Å and 1 F at 2.16 Å. One N lies 0.86 Å from a 4-fold site of N, with 1 N at 1.37 Å and 2 Ga at 1.88 to 1.89 Å. A 4-fold site of N is empty, 1.17 Å from the F, 1.10 Å from the F and 2.37 Å from the N. Of the host's other atoms, these have drawn apart: Ga–N from 1.95 to 2.85 Å.", "relaxation_energy_eV": {"HSE06": 1.03, "DD-r²SCAN": 1.05, "HISS": 1.09, "r²SCAN": 0.95}, "phonon_energy_meV": {"HSE06": 40, "DD-r²SCAN": 41, "HISS": 42, "r²SCAN": 39}, "Huang_Rhys_factor": {"HSE06": 23.0, "DD-r²SCAN": 24.0, "HISS": 24.0, "r²SCAN": 22.0}}], "electron_capture": {"reaction": "F_i–F_i(+2) + e⁻ → F_i–F_i(+1)", "centre": "attractive", "energy_released_eV": {"HSE06": 2.03, "DD-r²SCAN": 2.25, "HISS": 2.5, "r²SCAN": 1.7}, "Marcus's_barrier_eV": {"HSE06": 0.2, "DD-r²SCAN": 0.28, "HISS": 0.36, "r²SCAN": 0.13}, "emitted_light_eV": {"HSE06": 1.0, "DD-r²SCAN": 1.2, "HISS": 1.41, "r²SCAN": 0.75}, "its_width_at_0_K_eV": {"HSE06": 0.39, "DD-r²SCAN": 0.39, "HISS": 0.41, "r²SCAN": 0.38}, "absorbed_light_that_frees_the_carrier_eV": {"HSE06": 3.19, "DD-r²SCAN": 3.46, "HISS": 3.79}, "doubts_on_the_cross_section": "With the coupling at F_i–F_i(+2) instead, HSE06 gives 2.2e-19 cm². An attractive centre often captures much faster through its hydrogen-like states.", "direct_multiphonon_cross_section_at_300_K_cm²": {"HSE06": 8.8e-18, "DD-r²SCAN": 2.4e-19, "HISS": 4.5e-21, "r²SCAN": 5.1e-16}, "its_range_among_the_hybrids_in_decades": 3.3, "in_HSE06": {"coupling_eV_per_u½Å": 0.044, "coupling_taken_at": "F_i–F_i(+1)", "Sommerfeld_factor_at_300_K": 15.0, "coefficient_at_300_K_cm³_per_s": 2.3e-10, "cross_section_cm²": {"150 K": 5.2e-18, "450 K": 2.1e-17}, "its_activation_energy_near_300_K_eV": 0.04}}, "hole_capture": {"reaction": "F_i–F_i(+1) + h⁺ → F_i–F_i(+2)", "centre": "repulsive", "energy_released_eV": {"HSE06": 1.19, "DD-r²SCAN": 1.44, "HISS": 1.55, "r²SCAN": 0.67}, "barrier_rests_on_an_extended_curve_in": "DD-r²SCAN", "barrier_on_the_curves_eV": {"HSE06": 0.0, "DD-r²SCAN": 0.01, "HISS": 0.02, "r²SCAN": 0.04}, "Marcus's_barrier_eV": {"HSE06": 0.0, "DD-r²SCAN": 0.02, "HISS": 0.03, "r²SCAN": 0.03}, "emitted_light_eV": {"DD-r²SCAN": 0.23, "HISS": 0.27}, "absorbed_light_that_frees_the_carrier_eV": {"HSE06": 2.21, "DD-r²SCAN": 2.49, "HISS": 2.64, "r²SCAN": 1.62}, "direct_multiphonon_cross_section_at_300_K_cm²": {"HSE06": 2.7e-17, "DD-r²SCAN": 1.9e-17, "HISS": 1.6e-17, "r²SCAN": 6e-18}, "its_range_among_the_hybrids_in_decades": 0.2, "in_HSE06": {"coupling_eV_per_u½Å": 0.015, "coupling_taken_at": "F_i–F_i(+2)", "Sommerfeld_factor_at_300_K": 0.0056, "coefficient_at_300_K_cm³_per_s": 2.7e-10, "cross_section_cm²": {"150 K": 6.5e-18, "450 K": 4.6e-17}, "its_activation_energy_near_300_K_eV": 0.04}}, "agreement_between_methods": {"the_level_lies": {"in the gap's lower half": "HSE06, DD-r²SCAN, HISS and r²SCAN"}, "the_lower_barrier_on_the_curves_is": {"the hole's": "HSE06, DD-r²SCAN, HISS and r²SCAN"}, "the_electron's_capture_is": {"inverted": "HSE06, DD-r²SCAN, HISS and r²SCAN"}, "the_hole's_capture_is": {"inverted": "HSE06, DD-r²SCAN and HISS", "not inverted": "r²SCAN"}, "range_of_λ_among_the_hybrids_as_percent_of_its_mean": 8}, "atoms_in_HSE06": {"orbital_that_takes_the_carrier": "By Löwdin's projections at x = 0.5 and one k-point, which can make like atoms differ, it has 51% on N2 (mostly p), 20% on N1 (mostly p) and 6% on Ga2 (mostly p), and 2% on the half of the atoms that is furthest from the defect.", "bonds_and_near_distances_that_change_most_Å_from_+2_to_+1": ["N2–Ga2 2.555 → 2.084", "Ga5–N1 1.997 → 1.878", "Ga2–F1 1.863 → 1.975", "N1–N2 1.265 → 1.365", "N2–Ga6 1.983 → 1.921", "Ga7–N2 1.985 → 1.925"], "columns": "atom | place at x = 0, in Å from the defect's middle | move to x = 1, in Å | moments at x = 0 and 1, in μB | Bader charges likewise", "nearest_atoms": ["F1 | 0.56 0.24 -1.18 | 0.10 0.02 -0.01 | 0.01 0.00 | -0.81 -0.82", "N1 | 0.83 -0.64 1.55 | -0.11 0.06 0.00 | 0.73 0.56 | -0.66 -0.81", "F2 | -1.13 0.40 0.14 | -0.02 0.00 -0.14 | 0.00 0.00 | -0.82 -0.81", "N2 | 1.69 -1.13 2.34 | 0.15 -0.09 -0.32 | 0.74 0.19 | -0.68 -1.06", "Ga1 | -2.25 -1.07 0.27 | 0.01 0.01 0.00 | 0.00 0.00 | 1.76 1.76", "Ga2 | 1.56 -1.00 -0.21 | 0.06 -0.03 0.17 | 0.07 0.02 | 1.78 1.79", "Ga3 | -0.31 2.13 0.22 | 0.01 -0.03 -0.01 | 0.01 0.00 | 1.78 1.78", "Ga4 | -0.21 0.00 -2.91 | 0.02 0.00 0.06 | 0.00 0.00 | 1.76 1.76", "Ga5 | -0.59 0.17 2.70 | 0.03 -0.02 0.01 | 0.06 0.02 | 1.72 1.71", "Ga6 | 1.36 -3.03 2.83 | 0.03 0.10 -0.05 | 0.06 0.04 | 1.70 1.70", "Ga7 | 3.18 0.09 2.83 | -0.07 -0.08 -0.06 | 0.06 0.04 | 1.70 1.70"]}, "curves_in_HSE06": {"columns": "x | Q in u½Å | the cell's energy in eV above its own minimum, of F_i–F_i(+2) | of F_i–F_i(+1). Brackets mark a point that the curve leaves out, as one charge's electrons are changing their state there or before it, and a dash one that wasn't obtained.", "points": ["-1.56 | -4.41 | 2.609 | (4.603)", "-1.18 | -3.35 | 1.426 | (3.217)", "-0.81 | -2.28 | 0.624 | 2.209", "-0.39 | -1.10 | 0.138 | 1.432", "0.00 | 0.00 | 0.000 | 0.882", "0.25 | 0.71 | 0.057 | 0.571", "0.50 | 1.42 | 0.235 | 0.293", "0.75 | 2.12 | 0.551 | 0.085", "1.00 | 2.83 | 1.023 | 0.000", "1.33 | 3.77 | (1.871) | 0.204", "1.56 | 4.40 | – | 0.638", "1.79 | 5.06 | – | 1.445", "2.00 | 5.68 | – | 2.656"]}, "host_crystal": {"primitive_cell_Å": ["3.1839 0.0000 0.0000", "-1.5920 2.7574 0.0000", "0.0000 0.0000 5.1846"], "supercell_matrix": [[3, -1, 1], [-2, -3, 2], [1, -2, -2]], "nearest_image_Å": 12.6, "means_over_directions_in_r²SCAN": {"optical_permittivity": 5.43, "static_permittivity": 9.95, "mean_longitudinal_optical_phonon_meV": 91}, "masses_of_one_band_and_valley_in_HSE06": {"electron": {"density_of_states": 0.2, "harmonic_mean": 0.2}, "hole": {"density_of_states": 1.4, "harmonic_mean": 0.51}}}, "notes_on_the_results": {"notes_with_values_in_HSE06_unless_they_name_another_method": ["In r²SCAN the search's lowest F_i–F_i(+2) had a net spin of 0 μB, but that method's values here are at HSE06's spin."]}, "run_times": ["HSE06 relaxation and search for lower electronic states in our DFT code, 3 runs (158 atoms): 24 to 35 s each on one H100.", "HSE06 in our DFT code: both charges' relaxations, the points of both curves, and the searches for lower electronic states (158 atoms): 227 s on one H100.", "HSE06 relaxation of the perfect supercell, and band edges in the primitive cell, in our DFT code (156 atoms): 16 s on one H200.", "HSE06 electron–phonon couplings with the band edges in our DFT code (158 atoms): 164 s on one H100.", "DD-r²SCAN in our DFT code: both charges' relaxations, the points of both curves, and the searches for lower electronic states (158 atoms): 335 s on one H100.", "DD-r²SCAN relaxation of the perfect supercell, and band edges in the primitive cell, in our DFT code (156 atoms): 23 s on one H200.", "HISS in our DFT code: both charges' relaxations, the points of both curves, and the searches for lower electronic states (158 atoms): 304 s on one H100.", "HISS relaxation of the perfect supercell, and band edges in the primitive cell, in our DFT code (156 atoms): 27 s on one H200.", "r²SCAN in our DFT code: both charges' relaxations, the points of both curves, and the searches for lower electronic states (158 atoms): 1,284 s on 32 vCPUs (AMD EPYC 9755).", "r²SCAN relaxation of the perfect supercell, and band edges in the primitive cell, in our DFT code (156 atoms): 24 s on 32 vCPUs (AMD EPYC)."]}